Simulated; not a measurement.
{"formula": "CdGeP2", "space_group": "I-42d", "property": "an insulator's onset of absorption, refractive index and limiting solar efficiency", "method": {"name": "an absorption spectrum, starting from the crystal as relaxed in r²SCAN", "program": "dft", "settings": {"gap": "own", "wavelength": 589, "thickness": 500}, "run_in": "r²SCAN", "by_quantity": ["optical gap: r²SCAN with independent particles and r²SCAN's gap, where absorption reaches 1 per μm", "birefringence: r²SCAN with independent particles and r²SCAN's gap, at long wavelengths; in size", "electronic permittivity: r²SCAN with independent particles and r²SCAN's gap; a mean over directions", "refractive index: r²SCAN with independent particles and r²SCAN's gap, at long wavelengths; a mean over directions"], "in_general": "Direct transitions are summed as independent particles, usually on r²SCAN's bands, and all are moved by one shift, to the chosen method's least direct gap. Excitons, local fields, phonons and spin–orbit coupling are left out. Abbe numbers are typically a quarter too high, and absorption near the edge is often only half the measured. The DFT code gives the shifted dielectric function and the gap's transitions, from few k-points, since it interpolates by k·p theory. Our own scripts work out the absorption, indices, Kane energy and a film's limiting efficiency under NREL's ASTM G173 spectrum."}, "values": {"photon_energy_at_which_absorption_reaches_1_per_μm_in_eV": 1.49, "height_of_the_onset_of_absorption_above_the_band_gap_in_eV": 0.24, "Kane_energy_of_the_transition_across_the_least_direct_gap_in_eV": 4.37, "spread_of_the_onset_of_absorption_between_polarisations_in_eV": 0.22, "absorption_coefficient_at_589_nm_in_per_μm": 6.96, "limiting_solar_efficiency_of_a_film_500_nm_thick_in_%": 27.0, "refractive_index_at_589_nm": 4.42, "refractive_index_at_589_nm_if_that_lies_below_the_direct_gap": null, "long-wave_refractive_index_by_independent_particles": 3.33, "electronic_permittivity_by_independent_particles": 11.06, "birefringence_at_589_nm": 0.258, "birefringence_at_589_nm_if_that_lies_below_the_direct_gap": null, "long-wave_birefringence_by_independent_particles": 0.015, "Abbe_number": null}, "structure": {"cell": {"a": 5.76, "c": 10.828}, "sites": [["Cd", "4a", 0, 0, 0], ["Ge", "4b", 0, 0, 0.5], ["P", "8d", 0.2834, 0.25, 0.125]], "relaxed_in": "r²SCAN", "starting_structure": "a measured one from the Crystallography Open Database"}, "notes_on_the_results": {"notes": ["Optical spectrum by independent particles, in the DFT code with r²SCAN, without excitons, local fields, phonons or spin–orbit coupling. The least direct gap is the same as in r²SCAN, 1.25 eV. That is also its band gap.", "The transition across r²SCAN's least direct gap, at Γ, is allowed: its Kane energy 2|p|²/m is 4.37 eV, as a mean over polarisations (0.00 across c and 13 along c).", "Averaged over polarisations, absorption reaches 1 per μm (10⁴ cm⁻¹) at 1.49 eV, which is 0.24 eV above the band gap of 1.25 eV, and 10 per μm at 2.15 eV. At 589 nm (2.10 eV) it is 7.0 per μm.", "Some polarisation reaches 1 per μm at 1.31 eV, and at 1.53 eV all of them do, a spread of 0.22 eV. By axis, it is first reached at 1.53 eV across c and 1.31 eV along c.", "Up to 8 eV, the mean ε₂ has peaks of 12 at 2.5 eV and 16 at 3.9 eV.", "With the ions held, the mean permittivity is 11.06 in the static limit, for a long-wave index of 3.33 and a birefringence of 0.015. At 589 nm the mean refractive index is 4.42 (4.33 across c and 4.59 along c), with a birefringence of 0.258. That photon's energy lies above the direct gap, so the index there is the real part of a complex one, and can change fast with the wavelength. The mean index doesn't rise from 656 nm to 486, where it is 4.01 and 3.88, so it has no Abbe number.", "Sunlight (AM1.5G) offers 37.6 mA/cm² above the band gap of 1.25 eV, of which a film 500 nm thick on a mirror, with no reflection at its front, absorbs 30.9. With only the radiative loss of a perfect absorber with that gap, the film's efficiency would be 27.0%."]}, "run_times": {"this_calculation": ["r²SCAN single point with independent-particle optics, 2 runs (8 atoms, 5×5×5 k-mesh): 10 s (1 k-point for the optics, 13 empty bands) and 73 s (35 empty bands) on 4 vCPUs (AMD EPYC)."]}}